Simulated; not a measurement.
{"formula": "Ca5MgS6", "space_group": "C2/m", "property": "electronic permittivity and Born charges", "method": {"name": "HSE06 perturbation theory, with the ions held, on the structure from r²SCAN", "program": "dft", "known_error": "In our tests of HSE06 on 19 crystals without moments, the electronic permittivity was typically 2% from the measured one, and at worst 35% too low."}, "notes": ["The indices and the reflectance, at normal incidence, hold well below the gap and above the vibrations, and the polarisability is by Clausius and Mossotti's relation. A single permittivity is a mean over directions, and the single index and the reflectance follow from the mean electronic permittivity. The principal indices are listed lowest first, and the birefringence is their spread.", "Tensors have x along a and y in the plane of a and b, and a Born tensor is that of the atom at its site's listed position, with a row for each direction of the field. An element's sites are numbered in the structure's order.", "The structure's stability wasn't tested in HSE06.", "The remaining notes are on the crystal's structure and ground state.", "The gap in r²SCAN is typically 20 to 30% too narrow, by our tests."], "structure": {"cell": {"a": 6.885, "b": 11.929, "c": 6.882, "beta": 109.48}, "sites": [["Ca", "2a", 0, 0, 0], ["Ca", "4g", 0, 0.3327, 0], ["Ca", "4h", 0, 0.1664, 0.5], ["Mg", "2d", 0, 0.5, 0.5], ["S", "4i", 0.2592, 0, 0.7421], ["S", "8j", 0.2426, 0.3387, 0.7439]], "relaxed_in": "r²SCAN", "starting_structure": "a calculated one from the Alexandria database"}, "values": {"electronic_permittivity": 4.55, "refractive_index": 2.13, "principal_refractive_indices": [2.134, 2.134, 2.134], "birefringence": 0.001, "reflectance_below_the_gap": 0.131, "electronic_polarisability_Å3_per_formula_unit": 34.5, "electronic_permittivity_tensor": [[4.55, 0, 0], [0, 4.55, 0], [0, 0, 4.55]], "born_charges_e": [{"site": "Ca1", "mean": 2.32, "tensor": [[2.36, 0, 0.05], [0, 2.24, 0], [0.04, 0, 2.36]]}, {"site": "Ca2", "mean": 2.32, "tensor": [[2.27, 0, -0.02], [0, 2.33, 0], [-0.02, 0, 2.36]]}, {"site": "Ca3", "mean": 2.31, "tensor": [[2.34, 0, 0], [0, 2.35, 0], [0, 0, 2.24]]}, {"site": "Mg", "mean": 2.41, "tensor": [[2.4, 0, 0], [0, 2.39, 0], [0, 0, 2.43]]}, {"site": "S1", "mean": -2.33, "tensor": [[-2.34, 0, 0.02], [0, -2.32, 0], [0.02, 0, -2.32]]}, {"site": "S2", "mean": -2.33, "tensor": [[-2.33, 0, -0.01], [0.01, -2.34, 0.02], [-0.01, 0.02, -2.34]]}]}, "ground_state": {"method": "r²SCAN", "program": "dft", "energy_above_hull_meV_per_atom": 24, "magnetic_order": "none"}, "run_times": {"this_property": ["HSE06 single point (12 atoms, 12 k-points): 11 s on 16 vCPUs (AMD EPYC).", "HSE06 DFPT permittivity and Born charges with their ground state (12 atoms, 12 k-points, further k-points of its own for the field's response): 2.5 min on 16 vCPUs (AMD EPYC).", "Together these used 43 vCPU-minutes."]}}